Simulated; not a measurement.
{"formula": "CuCoAlO4", "space_group": "P4_1", "property": "magnetic ground state among collinear orders", "method": {"name": "r²SCAN+U (U = 3 eV on Cu and 2.3 eV on Co)", "program": "dft", "known_error": "It can choose the wrong order, or give one to a crystal that really has none, and on three antiferromagnets of divalent Cu in our tests, r²SCAN with a U made the strongest coupling 1.3 to 1.9 times the measured one. Its competing phases and elements may have used any of our builds. Put on one zero, their energies agreed within 0.13 meV per atom in nine of ten, but about one magnetic run in fifty ended in another state."}, "notes": ["The moments are spins alone, and a site's is that within a sphere whose radius is about 0.4 of its atom's shortest bond.", "A label such as O1 counts that element's sites, in the structure's order.", "In our tests on ten oxides and oxychlorides of divalent Cu, the gap in r²SCAN with a U missed measured ones by 0.4 eV on average, and was from 1.0 too narrow to 0.4 too wide.", "Where Cu is beyond divalent, the gap and the moments can be false: r²SCAN with a U gave both to LaCuO₃, whose films are paramagnetic metals (Wang et al., arXiv:2504.07369, 2025).", "With a U, an order of the d orbitals can distort a crystal far more than it really does."], "caution": "Some of these results are doubtful; see the notes after them.", "values": {"magnetic_order": "antiferromagnetic", "kind_of_order_is_decided_in_this_method": true, "net_moment_μB_per_formula_unit": 0.0, "site_moments_μB": {"Cu": [0.72, -0.72], "O1": [0.06, -0.06], "O4": [0.08, -0.08]}, "list_of_orders": [{"order": "the ground state's order (spins opposed in none of the Cu–Cu pairs at 3.47 Å and all at 3.52 Å)", "energy_meV_per_magnetic_atom": -4.8}, {"order": "spins opposed in half of the Cu–Cu pairs at 3.47 Å and half at 3.52 Å", "energy_meV_per_magnetic_atom": -3.5}, {"order": "spins opposed in all of the Cu–Cu pairs at 3.47 Å and none at 3.52 Å", "energy_meV_per_magnetic_atom": -2.0}, {"order": "spins opposed in none of the Cu–Cu pairs at 3.47 Å and half at 3.52 Å", "energy_meV_per_magnetic_atom": -1.8}, {"order": "parallel spins", "energy_meV_per_magnetic_atom": 0}]}, "structure": {"cell": {"a": 5.634, "c": 8.27}, "sites": [["Cu", "4a", 0.2431, 0.2506, 0], ["Co", "4a", 0.0002, 0.7474, 0.1177], ["Al", "4a", 0.2517, 0.5037, 0.3701], ["O", "4a", 0.0245, 0.2537, 0.3866], ["O", "4a", 0.0262, 0.7503, 0.3486], ["O", "4a", 0.2525, 0.479, 0.5986], ["O", "4a", 0.255, 0.5172, 0.1384]], "relaxed_in": "r²SCAN+U (U = 3 eV on Cu and 2.3 eV on Co)", "starting_structure": "a calculated one from the Open Quantum Materials Database"}, "ground_state": {"method": "r²SCAN+U", "program": "dft", "energy_above_hull_meV_per_atom": 31}, "notes_on_the_results": {"notes": ["By their coarse meshes of k-points, the list's energies can be several meV off.", "The crystal's relaxation began in space group P4_122 with 28 atoms in the primitive cell, and didn't keep that symmetry.", "Spins are parallel out to 3.47 Å, and opposed in all of the Cu–Cu pairs at 3.52 Å.", "This is the lowest state found from 16 collinear starts. The list's distances and energies, per Cu, are from rougher runs with fewer k-points, on the structure relaxed from parallel spins. With the two compared states relaxed and with the full k-points, this state lies 5.5 meV per Cu below parallel spins. The list leaves out further states, from −1.3 up.", "The electrons with a U may settle in several states, and this is the lowest that a search found in this cell. The orbitals with a U have less symmetry than the starting structure, and the atoms were free to follow. A run that starts from free atoms' orbitals, with high parallel spins, ends instead in another insulating state with moments of 3.0 μB. That lies 167 meV per atom above the lowest state that a search of the orbitals finds, with both on a starting guess that a learned potential had relaxed and DFT hadn't."]}}